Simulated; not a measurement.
{"formula": "AsS2", "space_group": "P2_1", "property": "phonon spectrum", "method": {"name": "harmonic phonons by finite displacements in r²SCAN+rVV10", "program": "Our DFT code for the forces and phonopy 4.13 for the interpolation, with our own scripts for the force constants and sums", "known_error": "In our tests of r²SCAN on insulators without moments, the highest optical frequency at Γ, without any longitudinal shift, was typically 1.3% from the measured one (91 crystals) and the entropy at 298 K 1.2% (62), with nine in ten within about 6 and 4%, but one soft polar mode was 30% too low."}, "notes": ["The force constants are from frozen waves at 8 distinct wavevectors, on a superlattice that is at least 14 Å across.", "The LO–TO splitting is from Born charges and ε∞ found by perturbation theory in our DFT code with r²SCAN.", "The sums over the modes are given whether or not the crystal survives to each temperature, and leave out anharmonicity and thermal expansion.", "An instability between the calculated wavevectors could be missed, as could a weak one to a uniform strain.", "The Debye temperature is that of a Debye spectrum with the same mean frequency, and can lie far from the usual one, which rests on the sound waves.", "The dispersion's lines are in the reciprocal axes of the conventional cell, and run from Γ up to the wave that doubles the primitive cell. A point with * is interpolated, which is least sure for the lowest branches, and can make a real mode imaginary. At ζ = 0 the longitudinal modes have their shift for that direction.", "Wavevectors q are in the reciprocal axes of the conventional cell.", "The remaining notes are on the crystal's structure and ground state.", "The gap in r²SCAN+rVV10 is typically 20 to 30% too narrow, by our tests."], "caution": "The crystal's structure or ground state is in some doubt; see the notes after the results.", "values": {"has_imaginary_modes": false, "highest_frequency_cm-1": 493, "optical_frequencies_at_gamma_cm-1": [30, 42, 67, 69, 71, 72, 73, 75, 77, 79, 81, 83, 84, 110, 112, 115, 117, 120, 121, 130, 132, 146, 148, 151, 154, 155, 159, 169, 172, 174, 178, 179, 184, 190, 191, 208, 208, 209, 213, 247, 251, 270, 271, 275, 276, 285, 287, 298, 298, 304, 305, 312, 315, 323, 327, 329, 331, 361, 365, 370, 373, 376, 382, 387, 392, 479, 480, 493, 493], "frequencies_at_zone_boundary_cm-1": {"q = (0, 1/2, 0)": [21, 21, 29, 29, 53, 53, 69, 69, 72, 72, 77, 77, 80, 80, 82, 82, 110, 110, 117, 117, 122, 122, 130, 130, 148, 148, 153, 153, 157, 157, 170, 170, 176, 176, 182, 182, 190, 190, 209, 209, 211, 211, 249, 249, 271, 271, 276, 276, 286, 286, 298, 298, 305, 305, 314, 314, 325, 325, 330, 330, 364, 364, 371, 371, 383, 383, 392, 392, 480, 480, 493, 493], "q = (1/2, 0, 1/2)": [32, 37, 47, 57, 58, 60, 63, 66, 69, 70, 72, 73, 75, 78, 80, 82, 107, 108, 110, 116, 126, 126, 131, 136, 146, 150, 151, 151, 158, 160, 164, 165, 174, 174, 177, 180, 191, 191, 210, 211, 212, 212, 250, 250, 269, 270, 278, 278, 288, 289, 299, 303, 306, 307, 315, 321, 322, 323, 331, 332, 361, 364, 373, 373, 376, 382, 387, 389, 479, 479, 492, 492], "q = (1/2, 1/2, 1/2)": [36, 36, 52, 52, 60, 60, 66, 66, 69, 69, 74, 74, 76, 76, 77, 77, 109, 109, 113, 113, 126, 126, 133, 133, 148, 148, 150, 150, 158, 158, 165, 165, 174, 174, 179, 179, 191, 191, 210, 210, 212, 212, 250, 250, 269, 269, 278, 278, 289, 289, 300, 300, 306, 306, 318, 318, 322, 322, 331, 331, 364, 364, 373, 373, 381, 381, 388, 388, 479, 479, 492, 492], "q = (0, 0, 1/2)": [38, 39, 46, 49, 55, 60, 62, 64, 68, 68, 70, 72, 73, 80, 82, 85, 112, 113, 114, 115, 119, 124, 137, 137, 140, 140, 145, 150, 167, 168, 169, 170, 172, 176, 177, 180, 191, 194, 205, 205, 214, 215, 246, 249, 272, 274, 282, 283, 291, 294, 301, 302, 305, 307, 309, 323, 325, 325, 329, 331, 362, 362, 372, 373, 378, 382, 388, 389, 480, 480, 492, 493], "q = (1/2, 0, 0)": [39, 41, 44, 52, 60, 60, 60, 61, 62, 69, 75, 77, 78, 79, 82, 85, 110, 113, 122, 122, 126, 127, 132, 134, 138, 140, 149, 151, 161, 162, 163, 166, 176, 176, 177, 179, 190, 194, 207, 208, 215, 217, 254, 254, 267, 270, 278, 280, 293, 294, 298, 300, 303, 304, 306, 310, 326, 329, 331, 333, 362, 363, 371, 371, 379, 382, 388, 391, 479, 480, 492, 492], "q = (0, 1/2, 1/2)": [43, 43, 51, 51, 55, 55, 60, 60, 66, 66, 73, 73, 76, 76, 84, 84, 112, 112, 116, 116, 122, 122, 136, 136, 139, 139, 147, 147, 168, 168, 170, 170, 174, 174, 178, 178, 192, 192, 206, 206, 215, 215, 248, 248, 273, 273, 282, 282, 292, 292, 301, 301, 306, 306, 314, 314, 324, 324, 329, 329, 362, 362, 373, 373, 382, 382, 388, 388, 480, 480, 492, 492], "q = (1/2, 1/2, 0)": [45, 45, 53, 53, 56, 56, 62, 62, 64, 64, 73, 73, 80, 80, 83, 83, 112, 112, 123, 123, 127, 127, 133, 133, 139, 139, 150, 150, 162, 162, 164, 164, 176, 176, 178, 178, 192, 192, 208, 208, 216, 216, 253, 253, 268, 268, 279, 279, 294, 294, 297, 297, 304, 304, 308, 308, 327, 327, 331, 331, 363, 363, 371, 371, 382, 382, 389, 389, 479, 479, 492, 492]}, "dispersion_cm-1": {"(ζ, 0, 0)": {"ζ = 0": [0, 0, 0, 30, 42, 67, 69, 71, 72, 73, 75, 77, 79, 81, 83, 84, 110, 112, 115, 117, 121, 126, 130, 132, 146, 148, 151, 154, 155, 161, 169, 171, 174, 178, 179, 184, 190, 191, 208, 208, 209, 213, 251, 251, 270, 271, 276, 276, 285, 291, 298, 299, 304, 306, 312, 316, 324, 327, 331, 335, 361, 366, 370, 373, 376, 383, 387, 394, 479, 480, 493, 493], "ζ = 1/4*": [18, 30, 36, 43, 49, 61, 65, 68, 69, 72, 74, 77, 78, 79, 83, 85, 110, 113, 118, 120, 122, 127, 130, 132, 145, 147, 149, 150, 159, 161, 166, 169, 174, 177, 178, 181, 191, 193, 206, 208, 213, 216, 252, 253, 270, 270, 278, 279, 286, 289, 299, 300, 302, 304, 311, 314, 324, 328, 331, 334, 361, 365, 370, 372, 378, 382, 387, 392, 479, 480, 492, 493], "ζ = 1/2": [39, 41, 44, 52, 60, 60, 60, 61, 62, 69, 75, 77, 78, 79, 82, 85, 110, 113, 122, 122, 126, 127, 132, 134, 138, 140, 149, 151, 161, 162, 163, 166, 176, 176, 177, 179, 190, 194, 207, 208, 215, 217, 254, 254, 267, 270, 278, 280, 293, 294, 298, 300, 303, 304, 306, 310, 326, 329, 331, 333, 362, 363, 371, 371, 379, 382, 388, 391, 479, 480, 492, 492]}, "(0, ζ, 0)": {"ζ = 0": [0, 0, 0, 30, 42, 67, 69, 71, 72, 73, 75, 77, 79, 81, 83, 84, 110, 112, 115, 117, 120, 121, 130, 132, 146, 148, 151, 154, 156, 159, 169, 172, 174, 178, 179, 184, 190, 191, 208, 208, 209, 213, 247, 251, 271, 271, 275, 276, 285, 287, 298, 298, 304, 305, 312, 315, 323, 327, 329, 331, 362, 365, 370, 373, 382, 383, 391, 392, 479, 480, 493, 493], "ζ = 1/4*": [11, 15, 27, 29, 38, 67, 69, 69, 71, 73, 74, 78, 79, 81, 82, 83, 110, 111, 116, 117, 121, 121, 130, 131, 147, 148, 152, 154, 156, 158, 169, 171, 175, 178, 180, 183, 190, 191, 208, 208, 209, 212, 248, 251, 271, 271, 275, 276, 285, 287, 298, 298, 304, 305, 313, 314, 324, 327, 329, 331, 362, 365, 370, 372, 383, 383, 392, 392, 479, 480, 493, 493], "ζ = 1/2": [21, 21, 29, 29, 53, 53, 69, 69, 72, 72, 77, 77, 80, 80, 82, 82, 110, 110, 117, 117, 122, 122, 130, 130, 148, 148, 153, 153, 157, 157, 170, 170, 176, 176, 182, 182, 190, 190, 209, 209, 211, 211, 249, 249, 271, 271, 276, 276, 286, 286, 298, 298, 305, 305, 314, 314, 325, 325, 330, 330, 364, 364, 371, 371, 383, 383, 392, 392, 480, 480, 493, 493]}, "(0, 0, ζ)": {"ζ = 0": [0, 0, 0, 30, 42, 68, 69, 71, 72, 73, 75, 79, 80, 82, 84, 84, 110, 112, 115, 117, 120, 121, 130, 132, 147, 148, 151, 154, 155, 166, 170, 171, 174, 178, 179, 184, 190, 191, 208, 208, 209, 213, 247, 251, 270, 273, 276, 283, 285, 297, 298, 304, 304, 307, 312, 323, 325, 327, 331, 331, 361, 366, 370, 373, 376, 382, 387, 392, 479, 480, 493, 493], "ζ = 1/4*": [21, 23, 35, 38, 50, 63, 65, 67, 69, 72, 74, 76, 79, 80, 82, 85, 112, 112, 114, 115, 121, 124, 131, 132, 144, 147, 148, 150, 162, 168, 169, 172, 173, 175, 178, 183, 190, 192, 205, 207, 212, 215, 247, 250, 271, 273, 280, 283, 287, 296, 299, 303, 304, 306, 312, 323, 325, 326, 330, 331, 361, 364, 372, 372, 377, 382, 387, 391, 480, 480, 492, 493], "ζ = 1/2": [38, 39, 46, 49, 55, 60, 62, 64, 68, 68, 70, 72, 73, 80, 82, 85, 112, 113, 114, 115, 119, 124, 137, 137, 140, 140, 145, 150, 167, 168, 169, 170, 172, 176, 177, 180, 191, 194, 205, 205, 214, 215, 246, 249, 272, 274, 282, 283, 291, 294, 301, 302, 305, 307, 309, 323, 325, 325, 329, 331, 362, 362, 372, 373, 378, 382, 388, 389, 480, 480, 492, 493]}}, "density_of_states": {"bin_width_cm-1": 25, "percent_of_modes": [0, 4, 11, 6, 7, 8, 8, 7, 6, 1, 4, 7, 9, 4, 6, 6, 0, 0, 0, 6]}, "mean_frequency_cm-1": 214, "mean_frequency_by_element_cm-1": {"As": 162, "S": 241}, "debye_temperature_of_the_mean_frequency_K": 411, "widest_gap_cm-1": 85, "branch_groups": [{"branches": 16, "range_cm-1": [0, 87], "kinetic_energy_percent": {"As": 61, "S": 39}}, {"branches": 22, "range_cm-1": [107, 194], "kinetic_energy_percent": {"S": 69, "As": 31}}, {"branches": 4, "range_cm-1": [205, 217], "kinetic_energy_percent": {"S": 69, "As": 31}}, {"branches": 2, "range_cm-1": [246, 254], "kinetic_energy_percent": {"S": 66, "As": 34}}, {"branches": 16, "range_cm-1": [267, 335], "kinetic_energy_percent": {"S": 78, "As": 22}}, {"branches": 8, "range_cm-1": [361, 394], "kinetic_energy_percent": {"S": 75, "As": 25}}, {"branches": 2, "range_cm-1": [479, 480], "kinetic_energy_percent": {"S": 100}}, {"branches": 2, "range_cm-1": [492, 493], "kinetic_energy_percent": {"S": 100}}], "zero_point_energy_meV_per_atom": 39.9, "vibrational_free_energy_meV_per_atom": {"50 K": 39, "100 K": 35, "200 K": 18, "298 K": -9, "600 K": -133, "1000 K": -357}, "vibrational_entropy_J_per_K_mol_atoms": {"50 K": 3.9, "100 K": 10.6, "200 K": 22.2, "298 K": 30.7, "600 K": 47.1, "1000 K": 59.6}, "isochoric_heat_capacity_J_per_K_mol_atoms": {"50 K": 6.5, "100 K": 13.2, "200 K": 19.9, "298 K": 22.3, "600 K": 24.2, "1000 K": 24.7}, "isochoric_specific_heat_at_298_K_J_per_g_K": 0.482, "mean_on_site_force_constant_N_per_m": {"As": 166, "S": 139}, "rms_displacement_along_one_axis_at_298_K_Å": {"As": 0.128, "S": 0.131}, "rms_displacement_along_one_axis_at_0_K_Å": {"As": 0.048, "S": 0.058}, "rms_displacement_by_axis_at_298_K_Å": {"As": {"a": 0.138, "b": 0.116, "c": 0.127}, "S": {"a": 0.14, "b": 0.126, "c": 0.126}}}, "structure": {"cell": {"a": 7.154, "b": 10.007, "c": 7.922, "beta": 106.16}, "sites": [["As", "2a", 0.0355, 0, 0.3759], ["As", "2a", 0.1107, 0.5092, 0.1562], ["As", "2a", 0.2676, 0.2839, 0.9375], ["As", "2a", 0.4055, 0.2906, 0.4684], ["S", "2a", 0.0509, 0.2848, 0.6594], ["S", "2a", 0.0532, 0.2877, 0.1117], ["S", "2a", 0.237, 0.9742, 0.6592], ["S", "2a", 0.2693, 0.0007, 0.2194], ["S", "2a", 0.3186, 0.5054, 0.9783], ["S", "2a", 0.3191, 0.5065, 0.4359], ["S", "2a", 0.3616, 0.7885, 0.6858], ["S", "2a", 0.3957, 0.8154, 0.2457]], "relaxed_in": "r²SCAN+rVV10", "starting_structure": "a calculated one from the Materials Project"}, "ground_state": {"method": "r²SCAN+rVV10", "program": "our DFT code", "energy_above_hull_meV_per_atom": 18, "magnetic_order": "none"}, "notes_on_the_results": {"notes": ["The optical frequencies at Γ are without the shift of the longitudinal modes, which takes none above the highest.", "The zone's boundary is listed only where a wave doubles the cell. The softest mode there has 53% of its kinetic energy on As and 47% on S, and moves the atoms mostly along a.", "The remaining notes are on the crystal's structure and ground state.", "Only estimates put some other structures of this formula higher, so one may still be lower. They rest partly on a stored DFT result in ABINIT's r²SCAN, shifted by a fit to the scale of our DFT code's r²SCAN+rVV10, and partly on a structure that a learned potential relaxed, and DFT didn't."]}, "run_times": {"this_property": ["Our DFT code, r²SCAN+rVV10 single point, 325 runs: from 15 s (24 atoms, 48 k-points) to 67 s (48 atoms, 24 k-points) on 16 vCPUs (AMD EPYC), summing to 3.6 h.", "Our DFT code, r²SCAN DFPT permittivity and Born charges with their ground state (24 atoms, 40 k-points, further k-points of its own for the field's response): 2.2 min on 16 vCPUs (AMD EPYC).", "phonopy, phonon spectrum and thermal properties from given force constants (24 atoms): 5 s on 4 vCPUs (AMD EPYC).", "phonopy, phonon density of states from given force constants (24 atoms): 2 s on 4 vCPUs (AMD EPYC).", "phonopy, phonon dispersion from given force constants (24 atoms): 2 s on 4 vCPUs (AMD EPYC).", "Together these used 57 vCPU-hours."]}}